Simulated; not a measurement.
{"formula": "BaSrSeF2", "space_group": "P4mm", "property": "relaxed structure and formation energy", "method": {"name": "r²SCAN+rVV10", "program": "dft"}, "notes": ["A learned potential took the relaxation's first steps, and DFT finished it. No distortion of lower symmetry was looked for, except any that an order of spins or orbitals brings, so the crystal may be unstable against one.", "The hull is built from a list of measured and predicted phases of these elements, in the same method. Most of those were relaxed by a learned potential and then loosely by DFT, which in a few left the potential's cell as it was.", "Our list of phases has no other structure of this formula, so none was compared.", "The gap in r²SCAN+rVV10 is typically 20 to 30% too narrow, by our tests."], "values": {"formation_energy_eV_per_atom": -3.404, "energy_above_hull_meV_per_atom": 124, "cohesive_energy_eV_per_atom": 5.13, "band_gap_eV": 2.77, "gap_is_direct": true, "least_direct_gap_eV": 2.77, "density_g_per_cm3": 4.35, "volume_Å3_per_atom": 26.08, "magnetic_order": "none", "dimensions_of_bonding": 3, "is_polar": true, "nearest_neighbours_Å": {"Sr–F": 2.37, "Ba–F": 2.84, "Sr–Se": 2.97}, "neighbours": {"Ba": "4 F at 2.84 Å and 4 Se at 3.33 Å", "Sr": "4 F at 2.37 Å and 1 Se at 2.97 Å [SrF₄Se square pyramid; 1 more Se at 3.52 Å]", "Se": "1 Sr at 2.97 Å and 4 Ba at 3.33 Å", "F": "2 Sr at 2.37 Å (142° apart) and 2 Ba at 2.84 Å"}, "lowest_mixture_of_other_formulas": [{"formula": "SrF2", "space_group": "Fm-3m", "share_of_atoms": 0.6, "formation_energy_eV_per_atom": -4.284, "structure_is_from": "the Materials Project"}, {"formula": "BaSe", "space_group": "Fm-3m", "share_of_atoms": 0.4, "formation_energy_eV_per_atom": -2.395, "structure_is_from": "the Materials Project"}], "energy_above_that_mixture_meV_per_atom": 124}, "structure": {"cell": {"a": 4.482, "c": 6.491}, "sites": [["Ba", "1a", 0, 0, 0], ["Sr", "1b", 0.5, 0.5, 0.3863], ["Se", "1b", 0.5, 0.5, 0.8443], ["F", "2c", 0.5, 0, 0.2676]], "relaxed_in": "r²SCAN+rVV10", "before_relaxation": {"source": "a calculated one from the Alexandria database", "space_group": "P4mm", "cell": {"a": 4.532, "c": 6.632}, "sites": [["Ba", "1a", 0, 0, 0], ["Sr", "1b", 0.5, 0.5, 0.3922], ["Se", "1b", 0.5, 0.5, 0.8446], ["F", "2c", 0.5, 0, 0.2738]]}}, "notes_on_the_results": {"notes": ["Through its 4 Se and 4 F, Ba shares faces with 4 Ba, edges with 4 Sr, and corners with 4 Ba and 4 Sr. Through its 1 Se and 4 F, Sr shares edges with 4 Ba, and corners with 4 Ba and 4 Sr (Sr–F–Sr 142°).", "The formation energy is relative to bcc Ba, fcc Sr (ferromagnetic in r²SCAN+rVV10, unlike the real metal; the moments lower that metal by about 8 meV per Sr atom), trigonal Se and F₂ molecules.", "No moments survive from a start with parallel spins.", "The band gap is direct, at Γ."], "on_the_method": {"known_error": "On compounds with a large volume per atom in our tests, it missed measured formation enthalpies by 0.06 eV per atom and volumes by 1.7% on average. Its competing phases and elements may have used any of our builds. Put on one zero, their energies agreed within 0.13 meV per atom in nine of ten, but about one magnetic run in fifty ended in another state."}}, "run_times": {"relaxation_and_ground_state": ["The learned potential PET-MAD, first guess at the structure, which DFT may not use (5 atoms): 11 s on 4 vCPUs (AMD EPYC).", "r²SCAN+rVV10 single point, 2 runs (5 atoms): 8 s (64 k-points, spin-polarised) and 10 s (294 k-points) on 4 vCPUs (AMD EPYC).", "r²SCAN+rVV10 relaxation (5 atoms, 64 k-points, 6 steps): 11 s on 4 vCPUs (AMD EPYC).", "r²SCAN+rVV10 single point with band energies, 2 runs (5 atoms, 64 k-points): 6 s (bands at 3 k-points) and 9 s (bands at 66 k-points) on 4 vCPUs (AMD EPYC).", "Together these used 3.7 vCPU-minutes."]}}